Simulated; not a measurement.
{"formula": "VFe6Al", "space_group": "P4/mmm", "property": "magnetocrystalline anisotropy and orbital moments", "method": {"name": "r²SCAN with spin–orbit coupling, in the projected form, by second variation, summed by tetrahedra, without the spins' canting", "program": "dft", "known_error": "On 20 ferromagnetic metals in our tests, given their measured structures and orders, it had the measured easy direction for 16 and the anisotropy constant within a factor of two for 10, but another order can reverse its sign. r²SCAN has no unique form for spins that can tilt. On 60 random magnets with small cells, in the DFT code but with smearing, older PAW data and coarser k-meshes, the spin–orbit part in its multicollinear form, which we trust less, differed from the projected form's by a median of 21%, and had the other sign for 6."}, "notes": ["The anisotropy field is 2K/M, the magnetic hardness is √(K/μ₀M²), and the bound on the energy product is for a coercivity as large as that field.", "The anisotropy is for 0 K, and includes the dipolar energy. We haven't tested the orbital moments against measurements.", "The remaining notes are on the crystal's structure and ground state.", "r²SCAN puts the magnetic metals Cr, Fe and Co too low in energy beside many of their compounds, so one that has been made can seem unstable, most of all where that element is among its competing phases.", "r²SCAN can give a metal moments that are too large, or that the real one lacks, and can choose the wrong order."], "structure": {"cell": {"a": 4.115, "c": 5.728}, "sites": [["V", "1a", 0, 0, 0], ["Fe", "1b", 0, 0, 0.5], ["Fe", "1c", 0.5, 0.5, 0], ["Fe", "4i", 0, 0.5, 0.245], ["Al", "1d", 0.5, 0.5, 0.5]], "relaxed_in": "r²SCAN", "starting_structure": "a calculated one from the Open Quantum Materials Database"}, "values": {"anisotropy_constant_MJ_per_m3": 0.43, "anisotropy_energy_meV_per_magnetic_atom": 0.037, "easy_axis": "c", "direction_is_clear_of_the_k_point_error": true, "anisotropy_field_T": 0.7, "magnetic_hardness_parameter": 0.48, "bound_on_the_energy_product_kJ_per_m3": 473, "spin_magnetisation_T": 1.55, "orbital_moments_μB": {"spins along c": {"V": -0.025, "Fe1": 0.045, "Fe2": 0.049, "Fe3": 0.062, "Al": -0.002}, "spins along a": {"V": -0.029, "Fe1": 0.053, "Fe2": 0.043, "Fe3": 0.06, "Al": -0.002}}}, "ground_state": {"method": "r²SCAN", "program": "dft", "energy_above_hull_meV_per_atom": 16, "magnetic_order": "ferrimagnetic"}, "notes_on_the_results": {"notes": ["In the calculated order, spins are opposed in all of the Fe3–V pairs at 2.49 Å and in none of the Fe1–Fe3 pairs at 2.52 Å. An element's sites are numbered as they come in the structure. The real crystal's pattern can be another.", "Spin–orbit coupling is added to the collinear state by second variation. In r²SCAN the spin moments within atomic spheres are V −1.66, Fe1 2.75, Fe2 2.51, Fe3 2.62, Al −0.12 μB. The magnetic atoms are taken to be those of V, Fe1, Fe2 and Fe3.", "The easy axis is c. Spins at right angles to it, along a, cost 0.0375 meV per magnetic atom more, so K = 0.43 MJ/m³, to within about 0.04 from the k-points and how they are summed.", "In meV per magnetic atom, the energy along a less that along c is made of +0.0314 from spin–orbit coupling in second variation with smearing, +0.0061 from removing the smearing and −0.0001 from the dipolar fields between the atoms (without a sample's shape). Half the change in each element's spin–orbit energy is V −0.0025, Fe +0.0328, Al +0.0004. That splits what two elements cause together equally between them, and would add up to the first part if second order were exact.", "Orbital moments are means over a site's atoms, projected on orthogonalised (Löwdin) atomic orbitals, in second variation, and positive where parallel to the atom's spin.", "The dipolar part is summed over the spin density of the run without spin–orbit coupling. It leaves out each atom's field on itself, taking an atom to be all the points that lie nearest to it. With touching spheres as the atoms, it would be +0.0002 meV per magnetic atom, in place of −0.0001.", "In its projected form, r²SCAN sees the spin density only along the direction that is being tested, so a tilt of the spins away from that direction has no exchange field. Symmetry lets the spins cant when they lie along some of these directions. The projected form leaves out the energy of that canting, which can exceed the whole anisotropy, and reverse its sign.", "The finest k-mesh has 4,536 points. The directions' energies are summed on it by tetrahedra, which have no smearing but converge more slowly with the k-mesh. The density, the spin and orbital moments and the elements' shares have a Gaussian smearing of 0.1 eV. The PAW data and the cutoff, of 561 eV, are the defaults of the DFT code."]}, "run_times": {"this_property": ["r²SCAN single point (8 atoms, 567 k-points, spin-polarised): 18 s on 4 vCPUs (Intel Xeon).", "NumPy and SciPy, dipolar sum over the spin density: 3 s on 4 vCPUs (Intel Xeon).", "r²SCAN single point with force-theorem magnetic anisotropy, continued from the converged state (8 atoms, 567 k-points, 4,536-point k-mesh for the non-self-consistent bands, spin-polarised): 3.3 min on 4 vCPUs (Intel Xeon).", "Together these used 15 vCPU-minutes."]}}